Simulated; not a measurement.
{"formula": "LaNi2Al5", "space_group": "Immm", "property": "Bader charges", "method": {"name": "r²SCAN, with Bader's analysis of the density", "program": "our DFT code", "known_error": "In our tests on over 100 crystals, our DFT code's and VASP's mean charges of an element differed by 0.01 e in the median, and by about 0.3 e at most, in perchlorates, where our DFT code's match a calculation with all the electrons."}, "notes": ["Sites are numbered by element in the order of the structure's list, and are given only where an element's atoms differ by 0.05 e or more.", "A Bader charge is not an oxidation state: in a salt it's usually smaller, and in an alloy it also counts how the atoms share the space.", "Our own script averages the atoms' charges, and gives any maximum of the density on a bond between two like atoms of a non-metal or metalloid to those atoms.", "Electrons between the atoms, as in an electride, count as an atom's unless the density has a maximum there."], "structure": {"cell": {"a": 4.012, "b": 7.001, "c": 9.684}, "sites": [["La", "2a", 0, 0, 0], ["Ni", "4j", 0.5, 0, 0.2654], ["Al", "2d", 0.5, 0, 0.5], ["Al", "8l", 0, 0.189, 0.3388]], "relaxed_in": "r²SCAN", "starting_structure": "a calculated one from the Materials Project"}, "values": {"mean_charges_e": {"La": 1.44, "Ni": -3.6, "Al": 1.15}, "charges_of_unlike_sites_e": {"Al1": 1.3, "Al2": 1.11}, "mean_basin_volumes_Å3": {"La": 22.4, "Ni": 28.6, "Al": 11.3}}, "ground_state": {"method": "r²SCAN", "program": "our DFT code", "energy_above_hull_meV_per_atom": 0, "magnetic_order": "none"}, "run_times": {"this_property": ["Our DFT code, r²SCAN single point with Bader charges (8 atoms, 720 k-points): 17 s on 4 vCPUs (AMD EPYC)."]}}